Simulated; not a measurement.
{"formula": "Ba3CaSb2O9", "space_group": "C2/c", "property": "band gap under pressure", "method": {"name": "r²SCAN, from cells of slightly less and more volume with the shape and atoms relaxed, at 0 K", "program": "dft", "known_error": "In our tests of r²SCAN on nine mostly stiff crystals without moments, the gap's dE/d ln V was on average 1.0 eV from the measured one and its dE/dP 7 meV per GPa, though a soft crystal's error per GPa can be many times that."}, "notes": ["The slopes leave out spin–orbit coupling, which can change them.", "The remaining notes are on the crystal's structure and ground state.", "The gap in r²SCAN is typically 20 to 30% too narrow, by our tests."], "caution": "Some of these results are doubtful; see the notes after them.", "structure": {"cell": {"a": 6.023, "b": 10.402, "c": 14.898, "beta": 92.04}, "sites": [["Ba", "4e", 0, 0.0066, 0.25], ["Ba", "8f", 0.0094, 0.3331, 0.5917], ["Ca", "4a", 0, 0, 0], ["Sb", "8f", 0.0201, 0.3339, 0.1544], ["O", "4e", 0, 0.4803, 0.25], ["O", "8f", 0.0448, 0.1729, 0.0914], ["O", "8f", 0.1939, 0.4111, 0.4285], ["O", "8f", 0.2165, 0.2624, 0.2632], ["O", "8f", 0.2217, 0.0888, 0.8964]], "relaxed_in": "r²SCAN", "starting_structure": "a measured one from the Crystallography Open Database"}, "values": {"gap_slope_with_pressure_meV_per_GPa": 68.8, "gap_slope_with_log_volume_eV": -7.01, "least_direct_gap_slope_with_log_volume_eV": -7.01, "hydrostatic_bulk_modulus_GPa": 102}, "ground_state": {"method": "r²SCAN", "program": "dft", "energy_above_hull_meV_per_atom": 0, "band_gap_eV": 4.25, "band_gap_with_spin_orbit_eV": 4.25, "magnetic_order": "none"}, "notes_on_the_results": {"notes": ["With 2% less and more volume (steps of 0.02 in ln V), and the shape and atoms relaxed, the pressure changes by +2.14 and −1.94 GPa, which is a bulk modulus of 102 GPa. Each 1% of volume changes a by 0.39%, b by 0.35% and c by 0.26%, and the angles too.", "The r²SCAN gap changes by +141 meV when squeezed and by −139 meV when stretched, so dE/d ln V is −7.01 eV and dE/dP is 68.8 meV per GPa.", "The gap stays direct, so the least direct gap has nearly the same slope.", "Its elastic constants didn't settle whether the structure is mechanically stable, and these results are for it with its symmetry kept."]}, "run_times": {"this_property": ["r²SCAN relaxation in a fixed cell, 7 runs (30 atoms, 96 k-points): from 31 s (3 steps) to 2.3 min (5 steps) on 16 vCPUs (AMD EPYC), summing to 6.8 min.", "r²SCAN single point with band energies, 3 runs (30 atoms, 24 k-points, bands at 38 k-points): 16 to 23 s each on 16 vCPUs (AMD EPYC), summing to 57 s.", "Together these used 2.1 vCPU-hours."]}}